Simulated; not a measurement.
{"formula": "Rb2PaF7", "space_group": "C2/c", "property": "large polarons", "method": {"name": "r²SCAN, by Fröhlich's model and Feynman's solution of it, from the band masses, the Born charges and the vibrations at Γ", "program": "dft", "known_error": "In our tests on six simple semiconductors and halides, the electrons' coupling lay within 20% of the value that follows from measurements in five (listed by Devreese, arXiv:cond-mat/0004497) and was half of it in CuCl (whose measured phonon we took from memory), and holes, edges of d or f bands and compounds of Pb, Bi or Po weren't tested."}, "notes": ["Spin–orbit coupling is left out. Where an edge is made of the levels of Pa, other than s levels, it can change that carrier's mass severalfold, and the other values change with the mass.", "Masses are in electron masses, at the polar phonons' energy from each band edge, and α is the Fröhlich coupling. The model leaves out short-range forces, which can trap a carrier whatever its α.", "Here k is in the reciprocal vectors of the cell that is given.", "The remaining notes are on the crystal's structure and ground state.", "Few compounds of Pa have been made, so a missing competing phase is likelier than usual.", "Where empty 5f levels set the gap, that in r²SCAN can be far narrower than a hybrid functional's, and we haven't tested it against measurement.", "With spin–orbit coupling a gap in r²SCAN is usually too narrow, so it needn't be nearer the real one than the gap without."], "caution": "Some of these results are doubtful; see the notes after them.", "structure": {"cell": {"a": 14.114, "b": 6.972, "c": 8.208, "beta": 124.75}, "sites": [["Rb", "8f", 0.1723, 0.0093, 0.112], ["Pa", "4e", 0, 0.4733, 0.25], ["F", "4e", 0, 0.1563, 0.25], ["F", "8f", 0.073, 0.3712, 0.0798], ["F", "8f", 0.1102, 0.2864, 0.7911], ["F", "8f", 0.1713, 0.3821, 0.4872]], "relaxed_in": "r²SCAN", "starting_structure": "a measured one from the Crystallography Open Database"}, "values": {"electron_frohlich_coupling": null, "electron_polaron_binding_meV": null, "electron_polaron_mass_m_e": null, "hole_frohlich_coupling": null, "hole_polaron_binding_meV": null, "hole_polaron_mass_m_e": null, "mean_longitudinal_polar_phonon_meV": 36}, "ground_state": {"method": "r²SCAN", "program": "dft", "energy_above_hull_meV_per_atom": 0, "magnetic_order": "none"}, "notes_on_the_results": {"notes": ["ε∞ is 2.39 and ε₀ is 10.8, and 1/ε∞ − 1/ε₀, as a mean over directions, is 0.321. The longitudinal polar modes that screen most lie between 15 and 62 meV. One mean stands for them only roughly.", "Electrons, at the zone-boundary point k = (0.5, 0.5, 0): their bands are flat in some direction, so they have no mass, and the model doesn't apply.", "Holes, at the zone-boundary point k = (1, 0, 0): the conductivity mass is 6.0, and α uses ⟨√m⟩² = 13. Summed over the polar modes, α is 23.53, and with a mean phonon of 36 meV the length √(ħ/2mω) is 2.8 Å. The polaron is bound by 2230 meV, and its mass is 160000. With the band's anisotropy, the coupling is taken to add to the polaron's mass as α = 34.65 would in a round band. By direction and band, the masses run from about 3.3 to 55 or more, so one mass stands for them only roughly. The polaron's binding and mass are unsure, since so strongly coupled a carrier may well trap itself and hop, which a large polaron's model doesn't describe. None of these numbers for the holes counts as a value, since in r²SCAN another valley at a point near k = (0.34, 0.53, 0.06), or a flat stretch of the band, lies within 0.05 eV of their edge, and the model leaves that out."]}, "run_times": {"this_property": ["r²SCAN DFPT Γ-point phonons, permittivity and Born charges with their ground state (20 atoms, 30 k-points): 5.9 min on 16 vCPUs (AMD EPYC).", "r²SCAN single point with band energies, 4 runs (20 atoms, 30 k-points): from 6 s (bands at 45 k-points) to 36 s (bands at 189 k-points) on 16 vCPUs, summing to 68 s.", "r²SCAN single point with band energies, 2 runs (20 atoms, 30 k-points, bands at 23 k-points): 28 to 39 s each on 4 vCPUs (Intel Xeon).", "Together these used 1.9 vCPU-hours."]}}